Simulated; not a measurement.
{"formula": "InTeBr", "space_group": "P2_1/c", "property": "electronic permittivity and Born charges", "method": {"name": "HSE06 perturbation theory, with the ions held, on the structure from r²SCAN+rVV10", "program": "dft", "known_error": "In our tests of HSE06 on 19 crystals without moments, the electronic permittivity was typically 2% from the measured one, and at worst 35% too low."}, "notes": ["Those differ slightly, which adds to the error of any difference between the runs, and can by itself fail a check.", "The indices and the reflectance, at normal incidence, hold well below the gap and above the vibrations, and the polarisability is by Clausius and Mossotti's relation. A single permittivity is a mean over directions, and the single index and the reflectance follow from the mean electronic permittivity. The principal indices are listed lowest first, and the birefringence is their spread.", "Tensors have x along a and y in the plane of a and b, and a Born tensor is that of the atom at its site's listed position, with a row for each direction of the field.", "The structure's stability wasn't tested in HSE06.", "The values leave out spin–orbit coupling.", "The remaining notes are on the crystal's structure and ground state.", "The gap in r²SCAN+rVV10 is typically 20 to 30% too narrow, by our tests.", "With spin–orbit coupling a gap in r²SCAN+rVV10 is usually too narrow, so it needn't be nearer the real one than the gap without."], "caution": "Some of these results are doubtful; see the notes after them.", "values": {"electronic_permittivity": 5.6, "refractive_index": 2.37, "principal_refractive_indices": [2.121, 2.465, 2.492], "birefringence": 0.371, "reflectance_below_the_gap": 0.165, "electronic_polarisability_Å3_per_formula_unit": 15.1, "electronic_permittivity_tensor": [[4.78, 0, -0.61], [0, 6.21, 0], [-0.61, 0, 5.79]], "born_charges_e": [{"site": "In", "mean": 2.54, "tensor": [[1.81, 0.41, -0.52], [-0.14, 3.04, -0.53], [-0.56, -0.17, 2.76]]}, {"site": "Te", "mean": -1.12, "tensor": [[-0.68, -0.19, 0.7], [-0.29, -1.3, 0.36], [0.82, 0.56, -1.38]]}, {"site": "Br", "mean": -1.42, "tensor": [[-1.14, 0.12, -0.18], [0.25, -1.73, 0.4], [-0.27, 0.47, -1.38]]}]}, "structure": {"cell": {"a": 7.361, "b": 7.608, "c": 8.395, "beta": 117.54}, "sites": [["In", "4e", 0.0223, 0.2001, 0.382], ["Te", "4e", 0.2208, 0.6294, 0.9419], ["Br", "4e", 0.3168, 0.0994, 0.0828]], "relaxed_in": "r²SCAN+rVV10", "starting_structure": "a measured one from the Crystallography Open Database"}, "ground_state": {"method": "r²SCAN+rVV10", "program": "dft", "energy_above_hull_meV_per_atom": 0, "magnetic_order": "none"}, "notes_on_the_results": {"notes": ["The field's k-mesh was a little too coarse. So HSE06's response is corrected by two thirds of the change that r²SCAN shows from that mesh to a converged one, since HSE06's electronic permittivity changed by about that share in our tests. Uncorrected, the mean electronic permittivity is 5.46.", "Light that passes straight through the layers has indices of 2.464 and 2.492, which differ by 0.028."]}, "run_times": {"this_property": ["HSE06 single point (12 atoms, 16 k-points): 19 s on 16 vCPUs (AMD EPYC).", "HSE06 DFPT permittivity and Born charges with their ground state (12 atoms, 16 k-points): 15 min on 32 vCPUs (AMD EPYC).", "r²SCAN DFPT permittivity and Born charges with their ground state (12 atoms, 16 k-points): 88 s on 16 vCPUs (AMD EPYC).", "r²SCAN DFPT permittivity and Born charges with their ground state (12 atoms, 36 k-points, further k-points of its own for the field's response): 91 s on 4 vCPUs (AMD EPYC).", "Together these used 8.7 vCPU-hours."]}}